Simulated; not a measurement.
{"formula": "Nb2O2(SO4)3", "space_group": "Pna2_1", "property": "refractive index and optical absorption", "method": {"name": "r²SCAN by independent particles, moved to HSE06's gap, without excitons, local fields, phonons or spin–orbit coupling", "program": "dft", "known_error": "In our tests on 54 crystals with direct gaps over 1.2 eV, it missed the refractive index measured below the gap by 3% on average, while Abbe numbers were about a quarter too high, and absorption near the edge was often only half the measured."}, "notes": ["The onsets share the error of HSE06's gap. In our tests on 35 oxides of early transition metals to which it gave over 4 eV, HSE06's gap was always wider than the measured one, mostly an edge of absorption, by 1.0 eV on average.", "Coordinates of k are in the reciprocal axes of the conventional cell.", "The remaining notes are on the crystal's structure and ground state.", "In a wide-gap oxide of Ti, V, Nb, Ta, Mo or W, the gap in r²SCAN is typically 0 to 15% below the measured edge of absorption, by our tests."], "structure": {"cell": {"a": 9.964, "b": 11.889, "c": 8.686}, "sites": [["Nb", "4a", 0.0646, 0.1242, 0], ["Nb", "4a", 0.1193, 0.6205, 0.0459], ["S", "4a", 0.0542, 0.1392, 0.4323], ["S", "4a", 0.1675, 0.496, 0.6546], ["S", "4a", 0.2413, 0.3562, 0.1101], ["O", "4a", 0.0074, 0.0389, 0.5185], ["O", "4a", 0.0386, 0.7667, 0.9661], ["O", "4a", 0.0533, 0.4615, 0.5463], ["O", "4a", 0.0581, 0.1161, 0.2694], ["O", "4a", 0.0691, 0.1312, 0.8069], ["O", "4a", 0.1141, 0.5739, 0.7689], ["O", "4a", 0.1234, 0.6497, 0.2348], ["O", "4a", 0.1282, 0.8218, 0.5386], ["O", "4a", 0.137, 0.281, 0.0421], ["O", "4a", 0.1869, 0.1733, 0.4917], ["O", "4a", 0.2121, 0.4693, 0.0445], ["O", "4a", 0.2368, 0.3996, 0.7109], ["O", "4a", 0.2425, 0.3546, 0.2736], ["O", "4a", 0.2459, 0.0627, 0.0427]], "relaxed_in": "r²SCAN", "starting_structure": "a measured one from the Crystallography Open Database"}, "values": {"refractive_index_at_long_wavelengths": 1.77, "electronic_permittivity": 3.12, "refractive_index_at_589_nm": 1.8, "refractive_index_at_589_nm_by_polarisation": {"along a": 1.79, "along b": 1.76, "along c": 1.85}, "birefringence_at_long_wavelengths": 0.092, "birefringence_at_589_nm": 0.093, "abbe_number": 35, "onset_of_direct_absorption_at_1_per_μm_eV": 4.78, "onset_above_band_gap_eV": 0.03, "onset_of_direct_absorption_at_10_per_μm_eV": 4.84, "direct_absorption_at_589_nm_per_μm": 0, "efficiency_of_an_ideal_solar_cell_0.5_μm_thick_by_direct_absorption_percent": 0.0}, "ground_state": {"method": "r²SCAN", "program": "dft", "energy_above_hull_meV_per_atom": 0, "magnetic_order": "none"}, "notes_on_the_results": {"notes": ["Every transition is moved up by 1.21 eV, which makes the least direct gap 4.78 eV, as in HSE06. The band gap in HSE06 is 4.75 eV, and without phonons nothing is absorbed between the two.", "The transition across r²SCAN's least direct gap, at a point near k = (0.33, 0, 0.42), is forbidden or nearly so: its Kane energy 2|p|²/m is under 0.01 eV. The first transition at that point whose mean Kane energy is 1 eV or more lies 1.91 eV higher. But absorption is strong just above that gap, so the transition across the least direct gap doesn't describe the edge.", "The polarisations' onsets lie close together: their spread, from where one reaches 1 per μm to where all do, is 0.02 eV.", "Up to 12 eV, the mean ε₂, smoothed, has peaks of 1.4 at 5.0 eV, 3.4 at 7.2 eV, 2.8 at 8.2 eV and 3.4 at 11.2 eV."]}, "run_times": {"this_property": ["HSE06 single point with band energies (76 atoms, 4 k-points, bands at 6 k-points): 1.9 min on 32 vCPUs (AMD EPYC).", "r²SCAN single point with independent-particle optics, 2 runs (76 atoms, 24 k-points): 2.4 min (1 k-point for the optics, 168 empty bands) and 27 min (261 empty bands) on 16 vCPUs (AMD EPYC).", "Together these used 8.9 vCPU-hours."]}}